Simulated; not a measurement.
{"formula": "CuSe2O5", "space_group": "C2/c", "property": "Raman spectrum", "method": {"name": "harmonic modes at Γ, from force constants by displacements in r²SCAN+rVV10, and Raman tensors by perturbation theory in PBEsol, with Placzek's formula for a powder's areas at 532 nm and 300 K, off resonance", "program": "The DFT code, with our own scripts for the modes, their symmetries and their areas", "known_error": "In our tests on 11 magnets with a gap, ten of them with a U, half of 62 measured Raman lines were met within 1.2%, and nine in ten within 3.8%."}, "notes": ["Strongest means of largest area. Widths aren't calculated, and a narrow line may stand taller.", "At third order the DFT code takes a magnet only in a GGA without a U, whose gap is usually far too narrow, and the response may then be several times too large. So the lines' areas, the permittivity and any longitudinal frequency are unsettled, and nothing that rests on them counts as a value.", "Only a few kinds of bond are examined in naming a mode's motion, so it may also stretch others.", "Scattering by magnons is left out.", "The remaining notes are on the crystal's structure and ground state.", "Without a U, the gap in r²SCAN+rVV10 of a compound with moments on an open d shell can be several times too narrow.", "r²SCAN+rVV10 can choose the wrong magnetic order, or give one to a crystal that really has none."], "caution": "Some of these results are doubtful; see the notes after them.", "values": {"lines_allowed_by_symmetry": 21, "strongest_line_cm-1": null, "strongest_line_percent_of_area": null, "strongest_line_efficiency_1e-9_per_cm_per_sr": null, "total_efficiency_1e-9_per_cm_per_sr": null, "lines": [{"frequency_cm-1": 80, "symmetry": "Ag", "area_percent_of_strongest": null, "kinetic_energy_and_motion": "O 79%, Se 21%"}, {"frequency_cm-1": 96, "symmetry": "Bg", "area_percent_of_strongest": null, "kinetic_energy_and_motion": "Se 80%, O 20%; shifts Se₂O₅ groups"}, {"frequency_cm-1": 126, "symmetry": "Bg", "area_percent_of_strongest": null, "kinetic_energy_and_motion": "Se 51%, O 49%; shifts Se₂O₅ groups"}, {"frequency_cm-1": 154, "symmetry": "Ag", "area_percent_of_strongest": null, "kinetic_energy_and_motion": "Se 62%, O 38%"}, {"frequency_cm-1": 164, "symmetry": "Bg", "area_percent_of_strongest": null, "kinetic_energy_and_motion": "Se 66%, O 34%; turns Se₂O₅ groups"}, {"frequency_cm-1": 173, "symmetry": "Ag", "area_percent_of_strongest": null, "kinetic_energy_and_motion": "Se 60%, O 40%"}, {"frequency_cm-1": 184, "symmetry": "Bg", "area_percent_of_strongest": null, "kinetic_energy_and_motion": "O 88%; turns Se₂O₅ groups"}, {"frequency_cm-1": 255, "symmetry": "Ag", "area_percent_of_strongest": null, "kinetic_energy_and_motion": "Se 79%, O 21%; bends Se₂O₅ groups"}, {"frequency_cm-1": 296, "symmetry": "Ag", "area_percent_of_strongest": null, "kinetic_energy_and_motion": "O 98%; bends Se₂O₅ groups"}, {"frequency_cm-1": 302, "symmetry": "Bg", "area_percent_of_strongest": null, "kinetic_energy_and_motion": "O 85%, Se 15%; bends Se₂O₅ groups"}, {"frequency_cm-1": 334, "symmetry": "Bg", "area_percent_of_strongest": null, "kinetic_energy_and_motion": "O 75%, Se 25%; bends Se₂O₅ groups"}, {"frequency_cm-1": 372, "symmetry": "Ag", "area_percent_of_strongest": null, "kinetic_energy_and_motion": "O 82%, Se 18%; bends Se₂O₅ groups"}, {"frequency_cm-1": 393, "symmetry": "Bg", "area_percent_of_strongest": null, "kinetic_energy_and_motion": "O 89%; bends Se₂O₅ groups"}, {"frequency_cm-1": 417, "symmetry": "Bg", "area_percent_of_strongest": null, "kinetic_energy_and_motion": "O 100%; bends Se₂O₅ groups"}, {"frequency_cm-1": 432, "symmetry": "Ag", "area_percent_of_strongest": null, "kinetic_energy_and_motion": "O 76%, Se 24%; stretches Se–O symmetrically"}, {"frequency_cm-1": 508, "symmetry": "Bg", "area_percent_of_strongest": null, "kinetic_energy_and_motion": "O 88%; stretches Se–O antisymmetrically"}, {"frequency_cm-1": 510, "symmetry": "Ag", "area_percent_of_strongest": null, "kinetic_energy_and_motion": "O 94%; bends Se₂O₅ groups"}, {"frequency_cm-1": 734, "symmetry": "Ag", "area_percent_of_strongest": null, "kinetic_energy_and_motion": "O 82%, Se 18%; stretches Se–O antisymmetrically"}, {"frequency_cm-1": 805, "symmetry": "Bg", "area_percent_of_strongest": null, "kinetic_energy_and_motion": "O 88%; stretches Se–O"}, {"frequency_cm-1": 849, "symmetry": "Ag", "area_percent_of_strongest": null, "kinetic_energy_and_motion": "O 91%; stretches Se–O symmetrically"}, {"frequency_cm-1": 856, "symmetry": "Bg", "area_percent_of_strongest": null, "kinetic_energy_and_motion": "O 85%; stretches Se–O"}], "optical_modes_by_where_symmetry_allows_them": {"Raman": "10Ag + 11Bg", "infrared": "12Au + 12Bu"}, "mean_electronic_permittivity_in_PBEsol": null}, "structure": {"cell": {"a": 12.251, "b": 4.916, "c": 7.763, "beta": 112.13}, "sites": [["Cu", "4a", 0, 0, 0], ["Se", "8f", 0.1417, 0.4395, 0.3323], ["O", "4e", 0, 0.6198, 0.25], ["O", "8f", 0.1261, 0.2307, 0.1549], ["O", "8f", 0.1268, 0.2298, 0.4937]], "relaxed_in": "r²SCAN+rVV10", "starting_structure": "a measured one from the Crystallography Open Database"}, "ground_state": {"method": "r²SCAN+rVV10", "program": "dft", "energy_above_hull_meV_per_atom": 0, "magnetic_order": "antiferromagnetic"}, "notes_on_the_results": {"notes": ["By the unsettled areas, the line of largest area, at 372 cm⁻¹ and of symmetry Ag, has an efficiency of 9989 × 10⁻⁹ per cm and steradian, and 39% of the area of all the lines. Together, they have 25602 × 10⁻⁹ per cm and steradian.", "In the vibration at 372 cm⁻¹, with the largest move of an atom taken as 0.1 Å, the first-order changes of length include 0.00 to +0.03 Å for Se–O (1.67 to 1.84 Å long, and changing most at 1.84).", "For the three strongest lines by the unsettled areas, the sites with at least 15% of the kinetic energy are: O3 (43%), O2 (40%) and Se (18%) in the Ag line at 372 cm⁻¹; Se (79%) in the Ag line at 255 cm⁻¹; O2 (40%), O3 (39%) and Se (21%) in the Ag line at 80 cm⁻¹. An element's sites are numbered in the structure's order.", "With a least direct gap of only 0.66 eV in PBEsol, the Raman strengths are rough, and in our test a gap of 1.2 eV gave ZnO the wrong strongest line. They grow fast as a gap narrows, so any error in the gap shows in them, and a laser of 2.33 eV that is near the real gap, or above it, gives other strengths, by resonance.", "A separate calculation of its harmonic spectrum, by frozen waves, found no imaginary mode at its own wavevectors."]}, "run_times": {"this_property": ["r²SCAN+rVV10 finite-difference Γ-point phonons with their ground state (32 atoms, 36 k-points, spin-polarised): 2.1 h on 16 vCPUs (AMD EPYC).", "PBEsol single point (32 atoms, 24 k-points, spin-polarised): 20 s on 4 vCPUs (AMD EPYC).", "PBEsol single point (32 atoms, 96 k-points, spin-polarised): 18 s on 16 vCPUs (AMD EPYC).", "PBEsol DFPT Raman tensors and χ⁽²⁾ with their ground state (32 atoms, 30 k-points, 240-point k-mesh for the field's response in a reduced basis, spin-polarised): 60 min on 32 vCPUs (AMD EPYC).", "PBEsol single point with band energies, 3 runs (32 atoms, 96 k-points, spin-polarised): from 22 s (bands at 20 k-points) to 55 s (bands at 124 k-points) on 16 vCPUs (AMD EPYC), summing to 1.8 min.", "Together these used 66 vCPU-hours."]}}